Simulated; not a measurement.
{"series": "CH3CO*, on the clean faces of conductors", "what_changes": "the face", "about": "These values are gathered from the members' own records, and the series may have further members that aren't given here. A pair of members is compared in the methods that have both. The methods disagree on it if two put it in opposite orders, each by more than any stated margin, and it's otherwise too close to tell if one is within that margin. Signs are counted likewise. A percentage is null where the mean size is within the margin. Agreement between methods doesn't show that they're right.", "quantities": [{"quantity": "the energy of 2 CH4(g) + H2O(g) → CH3CO* + 3.5 H2(g), in eV", "methods_and_checks": ["Plane-wave PAW DFT. rev-vdW-DF2 made the structures and vibrations, from starts that learned potentials proposed, and r²SCAN+rVV10, optB88-vdW and RPBE are single points on those structures. optB88-vdW is close kin to rev-vdW-DF2, so their agreement shows little, and RPBE has no dispersion, so it binds large fragments too weakly. A star marks what is adsorbed. Each fragment is alone in its cell on a clean face, where a film that grows is crowded and rough. Energies are electronic, with no zero-point energy unless they say so. Against 9 binding energies of H, O and small molecules on Ru, Rh and Ir, derived from measurements, the mean absolute error was 0.33 eV (29% of the mean size) in rev-vdW-DF2, 0.49 (43%) in r²SCAN+rVV10, 0.33 (29%) in optB88-vdW and 0.29 (25%) in RPBE. In rev-vdW-DF2, all of them were too strong. RPBE's error is mostly that of NH₃ and two alkanes, which it binds too weakly or not at all. In rev-vdW-DF2, 7 differences between them of over 0.2 eV (0.61 on average) were 25% off, and 100% had the right sign. So rev-vdW-DF2 missed our pass mark (0.2 eV and 25%, with differences under 50% off and 85% right in sign). Trends between faces are barely tested. No measured case had a halogen, a precursor or a large ligand, or was on Mo or a compound."], "members": [{"member": "Co(0001)", "rev-vdW-DF2": 1.74, "r²SCAN+rVV10": 1.99, "optB88-vdW": 1.7, "RPBE": 2.83}, {"member": "CoAl(110)", "rev-vdW-DF2": 1.17, "r²SCAN+rVV10": 1.25, "optB88-vdW": 1.14, "RPBE": 2.22}, {"member": "CoSi₂(110)", "rev-vdW-DF2": 1.46, "r²SCAN+rVV10": 1.6, "optB88-vdW": 1.35, "RPBE": 2.34}, {"member": "CoSi₂(111)", "rev-vdW-DF2": 1.63, "r²SCAN+rVV10": 1.72, "optB88-vdW": 1.61, "RPBE": 2.51}, {"member": "CsCl-type RuSi(110)", "rev-vdW-DF2": 1.87, "r²SCAN+rVV10": 2.16, "optB88-vdW": 1.82, "RPBE": 2.76}, {"member": "Cu(111)", "rev-vdW-DF2": 2.62, "r²SCAN+rVV10": 2.73, "optB88-vdW": 2.52, "RPBE": 3.45}, {"member": "Ir(100)", "rev-vdW-DF2": 1.01, "r²SCAN+rVV10": 1.07, "optB88-vdW": 1.0, "RPBE": 2.11}, {"member": "Ir(111)", "rev-vdW-DF2": 1.29, "r²SCAN+rVV10": 1.37, "optB88-vdW": 1.23, "RPBE": 2.22}, {"member": "Ir(211)", "rev-vdW-DF2": 0.84, "r²SCAN+rVV10": 0.93, "optB88-vdW": 0.79, "RPBE": 1.63}, {"member": "IrSi(011)", "rev-vdW-DF2": 1.14, "r²SCAN+rVV10": 1.19, "optB88-vdW": 1.12, "RPBE": 2.05}, {"member": "Mo(110)", "rev-vdW-DF2": 0.56, "r²SCAN+rVV10": 0.68, "optB88-vdW": 0.51, "RPBE": 1.64}, {"member": "Mo(111)", "rev-vdW-DF2": 1.12, "r²SCAN+rVV10": 1.27, "optB88-vdW": 1.04, "RPBE": 2.06}, {"member": "Mo(321)", "rev-vdW-DF2": 0.58, "r²SCAN+rVV10": 0.66, "optB88-vdW": 0.53, "RPBE": 1.54}, {"member": "Ni(111)", "rev-vdW-DF2": 1.72, "r²SCAN+rVV10": 1.95, "optB88-vdW": 1.65, "RPBE": 2.73}, {"member": "NiAl(100)", "rev-vdW-DF2": 0.31, "r²SCAN+rVV10": 0.5, "optB88-vdW": 0.11, "RPBE": 1.24}, {"member": "NiSi(111)", "rev-vdW-DF2": 1.01, "r²SCAN+rVV10": 1.09, "optB88-vdW": 0.93, "RPBE": 1.94}, {"member": "Pt(111)", "rev-vdW-DF2": 1.54, "r²SCAN+rVV10": 1.61, "optB88-vdW": 1.49, "RPBE": 2.48}, {"member": "Rh(100)", "rev-vdW-DF2": 1.05, "r²SCAN+rVV10": 1.09, "optB88-vdW": 1.01, "RPBE": 2.14}, {"member": "Rh(111)", "rev-vdW-DF2": 1.43, "r²SCAN+rVV10": 1.54, "optB88-vdW": 1.35, "RPBE": 2.34}, {"member": "Rh(211)", "rev-vdW-DF2": 1.22, "r²SCAN+rVV10": 1.35, "optB88-vdW": 1.14, "RPBE": 2.0}, {"member": "RhAl(110)", "rev-vdW-DF2": 1.54, "r²SCAN+rVV10": 1.74, "optB88-vdW": 1.46, "RPBE": 2.39}, {"member": "Ru(0001)", "rev-vdW-DF2": 1.38, "r²SCAN+rVV10": 1.53, "optB88-vdW": 1.32, "RPBE": 2.3}, {"member": "Ru(10-11)", "rev-vdW-DF2": 0.89, "r²SCAN+rVV10": 1.0, "optB88-vdW": 0.86, "RPBE": 2.01}, {"member": "Ru(10-15)", "rev-vdW-DF2": 1.11, "r²SCAN+rVV10": 1.24, "optB88-vdW": 1.09, "RPBE": 2.12}, {"member": "RuAl(100)", "rev-vdW-DF2": 1.45, "r²SCAN+rVV10": 1.82, "optB88-vdW": 1.29, "RPBE": 2.1}, {"member": "RuAl(110)", "rev-vdW-DF2": 1.06, "r²SCAN+rVV10": 1.17, "optB88-vdW": 1.02, "RPBE": 2.11}, {"member": "W(110)", "rev-vdW-DF2": 0.37, "r²SCAN+rVV10": 0.41, "optB88-vdW": 0.37, "RPBE": 1.44}, {"member": "δ-Ni₂Si(100)", "rev-vdW-DF2": 1.64, "r²SCAN+rVV10": 1.78, "optB88-vdW": 1.59, "RPBE": 2.45}, {"member": "η₂-CuAl(001)", "rev-vdW-DF2": 1.28, "r²SCAN+rVV10": 1.56, "optB88-vdW": 1.09, "RPBE": 2.03}], "agreement": {"margin": 0.05, "all methods but RPBE": {"on_each_member's_sign": {"agree": 29, "disagree": 0}, "on_each_pair's_order": {"agree": 355, "disagree": 8, "too_close_to_tell": 43}}, "all methods": {"on_each_member's_sign": {"agree": 29, "disagree": 0}, "on_each_pair's_order": {"agree": 323, "disagree": 30, "too_close_to_tell": 53}}, "r²SCAN+rVV10 against rev-vdW-DF2": {"on_each_member's_sign": {"agree": 29, "disagree": 0}, "on_each_pair's_order": {"agree": 368, "disagree": 4, "too_close_to_tell": 34}, "mean_difference": 0.137, "mean_absolute_difference_as_percent_of_the_mean_size": 11.0, "mean_absolute_difference_in_changes_between_members_as_percent_of_their_mean_size": 16.4}, "optB88-vdW against rev-vdW-DF2": {"on_each_member's_sign": {"agree": 29, "disagree": 0}, "on_each_pair's_order": {"agree": 369, "disagree": 0, "too_close_to_tell": 37}, "mean_difference": -0.0655, "mean_absolute_difference_as_percent_of_the_mean_size": 5.3, "mean_absolute_difference_in_changes_between_members_as_percent_of_their_mean_size": 9.5}, "RPBE against rev-vdW-DF2": {"on_each_member's_sign": {"agree": 29, "disagree": 0}, "on_each_pair's_order": {"agree": 338, "disagree": 19, "too_close_to_tell": 49}, "mean_difference": 0.936, "mean_absolute_difference_as_percent_of_the_mean_size": 75.4, "mean_absolute_difference_in_changes_between_members_as_percent_of_their_mean_size": 25.5}}}]}